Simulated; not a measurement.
{"formula": "NaH2PO4", "space_group": "P2_1/c", "property": "effective masses", "method": {"name": "r²SCAN without spin–orbit coupling or phonons, as the bare bands' conductivity masses, averaged over each edge's carriers at 300 K", "program": "The DFT code and BoltzTraP2 26.3.1", "known_error": "We have no test on bands as narrow as its holes', whose masses depend strongly on the functional, and whose real carriers often hop as small polarons, while in our tests the electrons' masses of 12 semiconductors were 8% off HSE06's."}, "notes": ["A carrier's mass is the harmonic mean over directions.", "The distance to the next band is the least at one k-point, among the states within 0.1 eV of the edge.", "A density-of-states mass gives the effective density of states at 300 K, and can lie under the conductivity mass where a band isn't parabolic.", "Values are capped at 50 mₑ. A heavier mass is only rough, and the interpolation's noise can make it far too light.", "Coordinates of k are in the reciprocal axes of the conventional cell.", "The remaining notes are on the crystal's structure and ground state.", "The gap in r²SCAN is typically 20 to 30% too narrow, by our tests."], "caution": "The crystal's structure or ground state is in some doubt; see the notes after the results.", "structure": {"cell": {"a": 6.811, "b": 13.407, "c": 7.286, "beta": 92.84}, "sites": [["Na", "4e", 0.1408, 0.0983, 0.5029], ["Na", "4e", 0.3534, 0.6023, 0.2659], ["H", "4e", 0.0025, 0.5316, 0.3435], ["H", "4e", 0.0525, 0.7264, 0.6504], ["H", "4e", 0.4478, 0.2335, 0.5227], ["H", "4e", 0.4864, 0.5939, 0.6172], ["P", "4e", 0.1759, 0.1298, 0.9859], ["P", "4e", 0.329, 0.6314, 0.8557], ["O", "4e", 0.0741, 0.0971, 0.1651], ["O", "4e", 0.0792, 0.2313, 0.9224], ["O", "4e", 0.1478, 0.0515, 0.8373], ["O", "4e", 0.1987, 0.5723, 0.9754], ["O", "4e", 0.2488, 0.725, 0.7653], ["O", "4e", 0.3906, 0.1542, 0.0325], ["O", "4e", 0.406, 0.5568, 0.7057], ["O", "4e", 0.4776, 0.1596, 0.5213]], "relaxed_in": "r²SCAN", "starting_structure": "a measured one from the Crystallography Open Database"}, "values": {"electron_mass_mₑ": 0.52, "electron_masses_by_direction_mₑ": {"at 20° from the normal to the bc plane": 0.51, "along b": 0.53, "at 20° from c": 0.54}, "electron_density_of_states_mass_mₑ": 0.52, "effective_density_of_conduction_states_at_300_K_per_cm3": 9.5e+18, "conduction_bottom_at": "Γ", "distance_to_the_next_conduction_band_eV": 0.71, "hole_mass_mₑ": 23, "hole_masses_by_direction_mₑ": {"at 17° from the normal to the bc plane": 12, "at 17° from c": 23, "along b": "over 50"}, "hole_density_of_states_mass_mₑ": 12, "effective_density_of_valence_states_at_300_K_per_cm3": 9.9e+20, "valence_top_at": "zone-boundary point k = (0.5, 0, 0)", "distance_to_the_next_valence_band_eV": 0.0}, "ground_state": {"method": "r²SCAN", "program": "dft", "energy_above_hull_meV_per_atom": 0, "magnetic_order": "none"}, "notes_on_the_results": {"notes": ["Holes, whose edge lies at the zone-boundary point k = (0.5, 0, 0): 12.5 mₑ at 17° from the normal to the bc plane, 23.2 at 17° from c and 97 along b, with a harmonic mean of 22.5. Their density-of-states mass, with all bands and valleys, is 11.6 mₑ. At the edge's own wavevector, the next band lies 0.03 eV lower. Among the states within 0.1 eV of the edge, that vertical distance falls to zero.", "The remaining notes are on the crystal's structure and ground state.", "Learned potentials relaxed some other structures of this formula and put them higher, and DFT didn't calculate them, so one may still be lower."]}, "run_times": {"this_property": ["r²SCAN single point with band energies, 6 runs (64 atoms, 16 k-points): from 27 s (bands at 32 k-points) to 3.1 min (bands at 320 k-points) on 16 vCPUs (AMD EPYC), summing to 7.4 min.", "BoltzTraP2, band interpolation and Boltzmann transport (64 atoms, 14 bands, 414 irreducible k-points): 17 s on 4 vCPUs (AMD EPYC).", "Together these used 2.0 vCPU-hours."]}}